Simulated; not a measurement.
{"reaction": "Ga(NMe2)2(OH) → Ga(NMe2)(OH) + NMe2", "what": "Loss of NMe2 from bis(dimethylamido)(hydroxo)gallium as a radical, in the gas", "ligands": {"NMe2": "dimethylamido", "OH": "hydroxo"}, "about": "Each species is calculated as one uncharged molecule in vacuum, in its lowest form found, whatever its form in a real solid, liquid or vapour. Molecules are chosen to fill series, and some have never been made.", "series": ["Loss of NMe2 from M(NMe2)2(OH) as a radical, in the gas", "Loss of X from Ga(OH)X2 as a radical, in the gas", "Loss of NMe2 from Ga(NMe2)2Z as a radical, in the gas", "Loss of NMe2 from Ga(NMe2)ₙ(OH)₃₋ₙ as a radical, in the gas"], "method": {"program": "The DFT code, in Gaussian basis sets, with all electrons and scalar relativity (X2C).", "structures": "Shapes, conformers and spins were searched with the learned potential OrbMol-v2. The lowest few of each spin were then relaxed in PBE0-D3(BJ), which also gave the harmonic vibrations. That used x2c-TZVPPall on C and H, and the energies' basis on other atoms.", "energies": "Single points on those structures, each with a search for lower electronic states, in x2c-TZVPPall (quadruple zeta from K on) with added diffuse functions, and with no counterpoise correction. Open shells are unrestricted, and so is a singlet where that lowers it. Each species has the spin that is lowest in ωB97M-V, which is the main method. ωB97M(2) is a double hybrid.", "CCSD(T)": "On restricted Hartree–Fock orbitals, in x2c-TZVPPall, plus MP2's change on going to x2c-QZVPPall with added diffuse functions. Hf to Hg instead have cc-pwCVTZ-PP and cc-pwCVQZ-PP, with core potentials. The valence is correlated, with any shells just under it, and the rest is frozen. It isn't extrapolated to a complete basis.", "thermal_terms": "An ideal gas at 1 bar, of rigid rotors with PBE0-D3(BJ)'s unscaled harmonic vibrations. The entropy of modes under about 100 cm⁻¹ is damped by Grimme's formula. Only one conformer counts, so entropies and free energies of floppy molecules are rough. All the methods share these terms, and the spin–orbit shift.", "charges_and_bond_orders": "Intrinsic charges and spin populations come from the DFT code's own form of intrinsic atomic orbitals, and bond orders are Wiberg–Mayer indices in similar orbitals.", "spin_orbit_coupling": "Only degenerate radicals' first-order lowering is counted, from their PBE0 orbitals, or for a free atom from the DFT code's built-in PBE atom."}, "check_against_measurements": "This reaction counts as unchecked, as the check had too few cases like it. On 36 measured main-group bond enthalpies (nearly all to H, halogens or alkyls, and none of them to Ga or In), ωB97M-V is off by a mean of 10 kJ/mol (3.1%), and passes the marks that were set beforehand.", "check_of_the_search": "Of 139 random reactions that were searched again, with 2.5 times the effort and other random starts, 0 of 263 species and 2 of 32 saddles came out over 4 kJ/mol lower. The largest fall in a barrier was 41 kJ/mol (13%). The reaction enthalpies moved by a mean of 0.1 kJ/mol (0.04%). That leaves out 1 whose repeat hadn't ended.", "products_less_reactants": {"enthalpy_at_298_K_kJ_per_mol": {"ωB97M-V": 299.4, "PBE0-D3(BJ)": 285.3, "r²SCAN-D4": 270.2, "ωB97M(2)": 307.0, "CCSD(T)": 312.0}, "agreement": "The 5 values agree on its sign. They span 42 kJ/mol, or 14% of ωB97M-V's.", "its_parts_kJ_per_mol": {"ωB97M-V electronic energy": 312.0, "spin–orbit shift": 0.0, "PBE0-D3(BJ) zero-point energy": -14.6, "heating to 298 K": 1.9}, "PBE0-D3(BJ)_entropy_at_298_K_J_per_mol_K": 185, "ωB97M-V_Gibbs_energy_at_1_bar_kJ_per_mol": {"298 K": 244, "500 K": 206, "700 K": 169}, "D3(BJ)_dispersion's_part_of_PBE0's_value_kJ_per_mol": 11.0}, "the_broken_bond_in_PBE0-D3(BJ)": {"ligand": "NMe2", "distances_Å": {"Ga–N": 1.81}, "bond_order": 0.92, "relaxed_force_constant_N_per_m": 371, "ligand's_intrinsic_charge_e": -0.32, "ligand's_Bader_charge_e": -0.54, "electronic_energy_to_part_the_unrelaxed_fragments_kJ_per_mol": 300, "their_relaxation_afterwards_kJ_per_mol": {"the rest": -2, "the ligand": -2}}, "ceilings_on_the_rate": {"method": "A rough ceiling, as no path was searched: the equilibrium constant, times the rate at which the two products would rejoin if every collision of hard spheres 5 Å across did so, and at most kT/h. A barrier to rejoining, a change of spin or the need to line up makes the real rate lower, perhaps by powers of ten. It's the forward rate alone, in the high-pressure limit, so a small molecule at a reactor's pressure can be far slower, and a surface far faster. The rates aren't checked against measurements, and an error of 10 kJ/mol changes one 8-fold at 300 °C. The methods share their entropies, whose error can be tenfold too, and isn't in the spread.", "200 °C": {"log10_of_the_rate_per_s": {"ωB97M-V": -13.5, "PBE0-D3(BJ)": -11.9, "r²SCAN-D4": -10.3, "ωB97M(2)": -14.3, "CCSD(T)": -14.9}, "spread_across_methods_in_powers_of_ten": 4.6, "in_ωB97M-V": {"set_by": "the products' parting", "ΔH_kJ_per_mol": 298, "log10_of_the_prefactor_of_exp(−ΔH/RT)_per_s": 19.4}}, "300 °C": {"log10_of_the_rate_per_s": {"ωB97M-V": -7.7, "PBE0-D3(BJ)": -6.5, "r²SCAN-D4": -5.1, "ωB97M(2)": -8.4, "CCSD(T)": -8.9}, "spread_across_methods_in_powers_of_ten": 3.8, "in_ωB97M-V": {"set_by": "the products' parting", "ΔH_kJ_per_mol": 297, "log10_of_the_prefactor_of_exp(−ΔH/RT)_per_s": 19.3}}, "400 °C": {"log10_of_the_rate_per_s": {"ωB97M-V": -3.7, "PBE0-D3(BJ)": -2.6, "r²SCAN-D4": -1.5, "ωB97M(2)": -4.3, "CCSD(T)": -4.7}, "spread_across_methods_in_powers_of_ten": 3.2, "in_ωB97M-V": {"set_by": "the products' parting", "ΔH_kJ_per_mol": 296, "log10_of_the_prefactor_of_exp(−ΔH/RT)_per_s": 19.2}}}, "species": [{"species": "Ga(NMe2)2(OH)", "name": "bis(dimethylamido)(hydroxo)gallium", "formula": "C4H13GaN2O", "spin": "singlet", "starts_relaxed": {"by the learned potential": 32, "by DFT, until clearly higher": 1}, "in_PBE0-D3(BJ)": {"bonds_to_the_centre": [{"ligand": "NMe2", "count": 2, "distances_Å": {"Ga–N": 1.81}, "bond_order": 0.92, "relaxed_force_constant_N_per_m": 371, "ligand's_intrinsic_charge_e": -0.32}, {"ligand": "OH", "count": 1, "distances_Å": {"Ga–O": 1.786}, "bond_order": 0.84, "relaxed_force_constant_N_per_m": 356, "ligand's_intrinsic_charge_e": -0.45}], "angles_degrees": {"N–Ga–N": [127], "N–Ga–O": [113, 120]}, "centre's_charge_e": {"intrinsic": 1.06, "Bader": 1.73}, "dipole_moment_D": 1.76, "highest_filled_level_eV": -5.92, "orbital_gap_eV": 5.45, "zero_point_energy_kJ_per_mol": 465.8, "entropy_at_298_K_J_per_mol_K": 462, "strongest_harmonic_infrared_bands_[cm⁻¹,km/mol]": [[830, 116], [1017, 195], [1248, 142], [2972, 411], [3002, 206]], "atoms_Å": "Ga 0.000 0.000 0.000; C 1.578 -2.254 0.853; N 0.464 -1.374 1.083; C -0.267 -1.690 2.282; H 1.256 -3.305 0.832; H 2.055 -2.045 -0.104; H 2.344 -2.166 1.638; H -1.096 -0.996 2.433; H 0.372 -1.630 3.174; H -0.683 -2.707 2.249; C 2.431 0.570 -1.443; N 1.017 0.764 -1.276; C 0.445 1.680 -2.230; H 2.673 0.099 -2.407; H 2.841 -0.058 -0.651; H 2.969 1.529 -1.409; H -0.621 1.815 -2.045; H 0.569 1.320 -3.261; H 0.924 2.668 -2.171; O -1.620 0.738 0.150; H -2.230 0.236 0.689"}}, {"species": "Ga(NMe2)(OH)", "name": "(dimethylamido)(hydroxo)gallium", "formula": "C2H7GaNO", "spin": "doublet", "⟨S²⟩_in_ωB97M-V": 0.753, "starts_relaxed": {"by the learned potential": 32, "by DFT, until clearly higher": 1}, "in_PBE0-D3(BJ)": {"bonds_to_the_centre": [{"ligand": "NMe2", "count": 1, "distances_Å": {"Ga–N": 1.821}, "bond_order": 1.02, "relaxed_force_constant_N_per_m": 344, "ligand's_intrinsic_charge_e": -0.27}, {"ligand": "OH", "count": 1, "distances_Å": {"Ga–O": 1.801}, "bond_order": 0.92, "relaxed_force_constant_N_per_m": 318, "ligand's_intrinsic_charge_e": -0.43}], "angles_degrees": {"N–Ga–O": [113]}, "centre's_charge_e": {"intrinsic": 0.7, "Bader": 1.13}, "centre's_intrinsic_spin_population": 0.77, "dipole_moment_D": 1.19, "highest_filled_level_eV": -6.11, "orbital_gap_eV": 3.21, "zero_point_energy_kJ_per_mol": 248.5, "entropy_at_298_K_J_per_mol_K": 368, "strongest_harmonic_infrared_bands_[cm⁻¹,km/mol]": [[644, 114], [807, 88], [1004, 106], [2978, 212], [3011, 91]], "atoms_Å": "Ga 0.000 0.000 0.000; C -0.215 2.821 -0.358; N 0.382 1.588 -0.806; C 1.283 1.738 -1.916; H -0.888 2.641 0.482; H -0.795 3.298 -1.160; H 0.549 3.540 -0.032; H 2.122 2.404 -1.668; H 0.776 2.165 -2.792; H 1.700 0.774 -2.211; O -1.166 0.157 1.364; H -1.380 -0.670 1.796"}}, {"species": "NMe2", "name": "dimethylaminyl radical", "formula": "C2H6N", "smiles": "C[N]C", "spin": "doublet", "⟨S²⟩_in_ωB97M-V": 0.754}], "run_times": ["search over shapes, conformers and spins, with the learned potential OrbMol-v2, 3 runs (9 to 21 atoms): 11 to 147 s each on 4 vCPUs (AMD EPYC).", "PBE0-D3(BJ) relaxations and vibrations, in the DFT code (21 atoms): 204 s on 8 vCPUs (AMD EPYC).", "single points in four functionals, with PBE0's charges and bond orders, in the DFT code (21 atoms): 153 s on 8 vCPUs (AMD EPYC).", "PBE0-D3(BJ) relaxations and vibrations, in the DFT code, 2 runs (9 to 12 atoms): 16 to 178 s each on 4 vCPUs (AMD EPYC).", "single points in four functionals, with PBE0's charges and bond orders, in the DFT code, 2 runs (9 to 12 atoms): 31 to 77 s each on 4 vCPUs (AMD EPYC).", "CCSD(T) in a triple-zeta basis, and MP2 in a quadruple-zeta one, in the DFT code (21 atoms): 333 s on 32 vCPUs (AMD EPYC).", "CCSD(T) in a triple-zeta basis, and MP2 in a quadruple-zeta one, in the DFT code (12 atoms): 179 s on 16 vCPUs (AMD EPYC).", "CCSD(T) in a triple-zeta basis, and MP2 in a quadruple-zeta one, in the DFT code (9 atoms): 28 s on 8 vCPUs (AMD EPYC).", "PBE0-D3(BJ) single points of the two unrelaxed fragments, in the DFT code (12 atoms): 10 s on 4 vCPUs (AMD EPYC)."]}